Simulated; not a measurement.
{"formula": "Ti8Mo2Fe", "space_group": "C2/m", "property": "electric field gradients and quadrupole couplings", "method": {"name": "r²SCAN", "program": "dft", "known_error": "In our tests on 74 crystals, none a known magnet or with a U, 83 quadrupole couplings lay typically 10% from the measured ones, but small ones can be far off, and in four salts with nearly degenerate d orbitals Fe's Mössbauer splittings were mostly 1.6 to 3 times too large."}, "notes": ["The gradients are for atoms at rest. Vzz is the tensor's principal value of largest size. A coupling is the size of eQVzz/h, for the isotope's tabulated quadrupole moment Q (Stone, IAEA, INDC(NDS)-0833, 2021). A site's number counts its element's sites in the structure's order.", "The gradients are those of the magnetic state, whose order, uneven filling of the orbitals or slight distortion can give a site a gradient or an asymmetry that the structure's symmetry forbids. Where it makes a site's atoms differ, the largest is given. An NQR line leaves out the hyperfine field of that order, which would split it.", "The remaining notes are on the crystal's structure and ground state.", "r²SCAN puts the magnetic metals Cr, Fe and Co too low in energy beside many of their compounds, so one that has been made can seem unstable, most of all where that element is among its competing phases.", "r²SCAN can give a metal moments that are too large, or that the real one lacks, and can choose the wrong order."], "caution": "Some of these results are doubtful; see the notes after them.", "values": {"sites": {"Ti1": {"Vzz_1e21_V_per_m2": -1.71, "asymmetry": 0.65, "Vzz_axis": "at 24° to its shortest bond (to Fe)", "isotope": "49Ti", "quadrupole_coupling_size_MHz": 10.2, "highest_NQR_line_MHz": 2.1}, "Ti2": {"Vzz_1e21_V_per_m2": -1.39, "asymmetry": 0.78, "Vzz_axis": "at 37° to its shortest bond (to Fe)", "isotope": "49Ti", "quadrupole_coupling_size_MHz": 8.31, "highest_NQR_line_MHz": 1.67}, "Ti3": {"Vzz_1e21_V_per_m2": 1.0, "asymmetry": 0.76, "Vzz_axis": "along c (towards a neighbouring Mo)", "isotope": "49Ti", "quadrupole_coupling_size_MHz": 5.97, "highest_NQR_line_MHz": 1.2}, "Ti4": {"Vzz_1e21_V_per_m2": -1.51, "asymmetry": 0.82, "Vzz_axis": "along its bonds to Mo and Ti", "isotope": "49Ti", "quadrupole_coupling_size_MHz": 9.04, "highest_NQR_line_MHz": 1.8}, "Mo": {"Vzz_1e21_V_per_m2": 4.6, "asymmetry": 0.61, "isotope": "95Mo", "quadrupole_coupling_size_MHz": 2.45, "highest_NQR_line_MHz": 0.69}, "Fe": {"Vzz_1e21_V_per_m2": 3.81, "asymmetry": 0.61}}}, "structure": {"cell": {"a": 14.24, "b": 4.425, "c": 5.93, "beta": 106.96}, "sites": [["Ti", "4i", 0.1054, 0, 0.4291], ["Ti", "4i", 0.1562, 0, 0.9206], ["Ti", "4i", 0.3254, 0, 0.7919], ["Ti", "4i", 0.4797, 0, 0.2423], ["Mo", "4i", 0.2961, 0, 0.3383], ["Fe", "2a", 0, 0, 0]], "relaxed_in": "r²SCAN", "starting_structure": "a calculated one from the Alexandria database"}, "ground_state": {"method": "r²SCAN", "program": "dft", "energy_above_hull_meV_per_atom": 109, "magnetic_order": "ferrimagnetic"}, "notes_on_the_results": {"notes": ["At Mo and Fe, a coarser mesh of k-points may change the gradient by up to a quarter, or by 0.04 × 10²¹ V/m² where it is small.", "Where the asymmetry is near 1, Vzz's sign and axis say little."]}, "run_times": {"this_property": ["r²SCAN single point with electric field gradients, 2 runs (11 atoms, spin-polarised): 2.1 min (576 k-points) and 3.4 min (1,125 k-points) on 16 vCPUs (Intel Xeon)."]}}